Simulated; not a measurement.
{"formula": "Ag2WO4", "space_group": "Pnnm", "property": "relaxed structure and ground state", "method": {"name": "PBEsol", "program": "dft", "in_general": "The crystal is relaxed with density functional theory in a plane-wave PAW code, using PBEsol, a GGA functional, with spin. DFT starts from a learned potential's guess (PET-MAD or PET-OMat) where that lies near the starting structure, and from the starting structure too where the guess goes far. A few collinear magnetic orders are tried wherever a moment survives, and the relaxation keeps the starting symmetry unless such an order lowers it. All this is at 0 K, for perfectly ordered crystals, without zero-point energy, spin–orbit coupling, a Hubbard U or long-range dispersion forces."}, "structure": {"cell": {"a": 6.183, "b": 9.964, "c": 11.953}, "sites": [["Ag", "2a", 0, 0, 0], ["Ag", "2c", 0, 0.5, 0], ["Ag", "4e", 0, 0, 0.2669], ["Ag", "8h", 0.0175, 0.2473, 0.1365], ["W", "4f", 0, 0.5, 0.3552], ["W", "4g", 0.4795, 0.7208, 0], ["O", "4g", 0.3059, 0.3996, 0], ["O", "4g", 0.3386, 0.9172, 0], ["O", "8h", 0.1597, 0.6594, 0.3884], ["O", "8h", 0.1882, 0.4248, 0.2605], ["O", "8h", 0.1927, 0.1733, 0.3847]], "relaxed_in": "PBEsol", "starting_structure": "a calculated one from the Materials Project", "before_relaxation": {"space_group": "Pnn2", "cell": {"a": 5.95, "b": 11.164, "c": 12.305}, "sites": [["Ag", "2a", 0, 0, 0], ["Ag", "2a", 0, 0, 0.3267], ["Ag", "2a", 0, 0, 0.6621], ["Ag", "2b", 0, 0.5, 0.3111], ["Ag", "4c", 0.0132, 0.2458, 0.1433], ["Ag", "4c", 0.0204, 0.2378, 0.4981], ["W", "2b", 0, 0.5, 0.6748], ["W", "2b", 0, 0.5, 0.964], ["W", "4c", 0.0359, 0.2494, 0.8216], ["O", "4c", 0.1276, 0.8109, 0.9366], ["O", "4c", 0.1354, 0.8114, 0.7086], ["O", "4c", 0.1497, 0.5872, 0.8205], ["O", "4c", 0.1858, 0.5795, 0.5821], ["O", "4c", 0.1921, 0.5751, 0.0567], ["O", "4c", 0.1985, 0.3666, 0.709], ["O", "4c", 0.2005, 0.3657, 0.9319], ["O", "4c", 0.2111, 0.6539, 0.3179]]}}, "values": {"volume_Å3_per_atom": 13.15, "density_g_per_cm3": 8.36, "formation_energy_eV_per_atom": -1.258, "band_gap_eV": 1.14, "least_direct_gap_eV": 1.16, "magnetic_order": "none"}, "notes_on_the_results": {"notes": ["Relaxed Ag₂WO₄: space group Pnnm, 56 atoms in the primitive cell, 13.15 Å³ per atom, 8.36 g/cm³", "The crystal began in space group Pnn2 with 56 atoms in the primitive cell, and ended within 0.03 Å of this higher symmetry.", "Neighbours: Ag1 has 6 O (2 at 2.25 and 4 at 2.95 Å, the nearest two 180° apart) and 6 Ag (4 at 2.96 and 2 at 3.19 Å) [4 more O at 3.53 Å]. Ag2 has 6 O (2 at 2.14 and 4 at 2.91 Å, the nearest two 180° apart) and 4 Ag at 3.00 Å [4 more O at 3.41 Å]. Ag3 has 4 O (2 at 2.09 and 2 at 2.53 Å, the nearest two 162° apart) and 3 Ag (2 at 2.92 and 1 at 3.19 Å) [AgO₄, with angles of 84, 106, 112 and 162°]. Ag4 has 5 O (2 at 2.17 to 2.20, 1 at 2.54 and 2 at 2.85 to 2.93 Å, the nearest two 165° apart) and 3 Ag (1 at 2.92, 1 at 2.96 and 1 at 3.00 Å) [2 more O at 3.19 to 3.24 Å]. W1 has 6 O (2 at 1.79, 2 at 1.91 and 2 at 2.16 Å) [WO₆ octahedron, uneven bonds, angles 74 to 101°]. W2 has 6 O (3 at 1.79 to 1.81 and 3 at 2.11 to 2.14 Å) [WO₆ octahedron, uneven bonds, angles 72 to 105°]. O1 has 1 W at 1.79 Å and 3 Ag (1 at 2.14 and 2 at 2.85 Å). O2 has 3 W (1 at 2.14 and 2 at 2.16 Å) and 1 Ag at 2.25 Å. O3 has 2 W at 1.91 and 2.11 Å and 2 Ag at 2.20 and 2.95 Å. O4 and O5 have 1 W at 1.79 to 1.81 Å and 3 Ag (1 at 2.09 to 2.17, 1 at 2.53 to 2.54 and 1 at 2.91 to 2.93 Å). The shortest W–W distance is 3.28 Å and Ag–W 3.42 Å.", "DFT ends in this structure both from the starting structure and from a learned potential's guess.", "Formation energy: −1.258 eV per atom, from fcc Ag (space group Fm-3m), bcc W (space group Im-3m) and O₂ molecules.", "Magnetism: no moments. No lower state came from starting with parallel or opposed spins.", "Band gap (PBEsol): 1.14 eV, indirect, from a point near k = (0, 0.17, 0) to a point near k = (0, 0.44, 0). At their nearest, the two edges' k-points lie 0.18 Å⁻¹ apart. The least direct gap is 1.16 eV, at a point near k = (0, 0.33, 0). Here k is in the reciprocal axes of the conventional cell."]}, "run_times": {"this_calculation": ["The learned potential PET-MAD, first guess at the structure, which DFT may not use (56 atoms): 23 s on 4 vCPUs (Intel Xeon).", "PBEsol single point, 5 runs (56 atoms): from 31 s (8 k-points, light settings) to 2.6 min (12 k-points, spin-polarised) on 4 vCPUs (Intel Xeon), summing to 6.9 min.", "PBEsol relaxation, 4 runs (56 atoms): from 10 s (8 k-points, 2 steps) to 67 s (12 k-points, 9 steps) on 16 vCPUs, summing to 2.5 min.", "PBEsol single point with band energies, 3 runs (56 atoms, 12 k-points): from 21 s (bands at 14 k-points) to 52 s (bands at 54 k-points) on 16 vCPUs (AMD EPYC), summing to 1.9 min.", "Together these used 99 vCPU-minutes."]}}